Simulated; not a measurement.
{"molecule": "TiF2", "what": "How titanium difluoride ionises, takes up an electron and breaks into ions, in the gas", "formula": "F2Ti", "about": "Each species is calculated as one molecule in vacuum, in its lowest form found. Molecules are chosen to fill series, and some have never been made.", "series": ["The ions of MF2, in the gas", "The ions of TiFX, in the gas", "The ions of TiX2, in the gas", "The ions of TiCp₂₋ₙFₙ, in the gas", "The ions of TiHₙF2, in the gas", "The ions of TiH₂₋ₙFₙ, in the gas", "The ions of TiMe₂₋ₙFₙ, in the gas", "The ions of TiFₙ, in the gas", "The ions of TiF2Clₙ, in the gas", "The ions of TiF₂₋ₙClₙ, in the gas", "The ions of TiF₂₋ₙ(NH2)ₙ, in the gas", "The ions of TiF2(NMe2)ₙ, in the gas", "The ions of TiF₂₋ₙ(NMe2)ₙ, in the gas", "The ions of TiF2(OH)ₙ, in the gas", "The ions of TiF₂₋ₙ(OH)ₙ, in the gas", "Ions by the loss of F from MF2, in the gas", "Ions by the loss of F from TiFX, in the gas", "Ions by the loss of X from TiFX, in the gas", "Ions by the loss of X from TiX2, in the gas", "Ions by the loss of F from TiHₙF2, in the gas", "Ions by the loss of F from TiFₙ, in the gas", "Ions by the loss of F from TiF2Clₙ, in the gas", "Ions by the loss of F from TiF2(NMe2)ₙ, in the gas", "Ions by the loss of F from TiF2(OH)ₙ, in the gas"], "method": {"program": "PySCF 2.15.1, with density fitting. Our own code converges most of its orbitals, by direct minimisation, moves the atoms, and does some of its sums in a faster order.", "structures": "Relaxed in ωB97X-D3(BJ) and def2-TZVP (def2-SVP on C and H past 12 atoms), with core potentials beyond Kr, and with diffuse s and p functions for an anion. Differences of its forces gave the harmonic vibrations. Hirshfeld's charges and spins rest on spherical, spin-restricted Hartree–Fock atoms in their ground configurations, with fractional fillings.", "search": "A neutral's shapes, conformers and spins were searched with the learned potential OrbMol-v2, and then with DFT. Each ion was relaxed in its likely spins, first in def2-SVP, from the neutral's structure, from forms that the potential proposed and, with up to 8 atoms, from stretched and bent ones. It's the lowest form that any start reached, even if its bonds changed. Other isomers weren't searched for, and may lie lower.", "energies": "Differences of single points on those structures, with all electrons and scalar relativity (X2C), in x2c-TZVPPall with diffuse s, p and d functions (on H, x2c-TZVPall with a diffuse s). Each electronic state is the lowest found in ωB97X-D3(BJ), and the other methods start from it. Open shells are unrestricted, and so is a singlet where that was found to lower it. The main method is ωB97M-V, whose VV10 term is added after convergence, and B2GP-PLYP is a double hybrid. Each species has the spin that is lowest in ωB97M-V, unless all three other functionals put another lower. PBE0, and r²SCAN more so, tend to spread a hole or an extra electron too widely, which makes such ions too stable. An anion counts only if it holds its electron, in ωB97M-V and at its own structure, since the energy of one that doesn't depends on the basis.", "CCSD(T)": "On BHandHLYP's determinant of the same state, in x2c-QZVPPall with diffuse s to f functions (on H, x2c-TZVPPall with diffuse s and p). The empty orbitals are cut to the natural ones with fillings over about 10⁻⁴, and MP2 adds the rest. The valence is correlated, with the outer core of groups 1 to 12 and the filled d shell of groups 13 and 14. It isn't extrapolated to a complete basis.", "shared_terms": "Every method's value includes the same spin–orbit shift, from two-component X2C with Boettger's screening, in a split-valence basis, with 30% exact and 70% non-collinear Slater exchange, whose spin part is scaled where a transition metal's spin would otherwise change. In tests that scaling itself lowered a state by up to 0.14 eV (2% of an ionisation energy), and which states had it isn't recorded. The shift can also miss much of a degenerate level's lowering, which matters most in small radicals of heavy metals. Adiabatic values and thresholds are for 0 K, with the same unscaled zero-point energies. Vertical ones have none. An affinity is positive where the anion lies below the neutral.", "neutrals_whose_search_was_refined_in_PBE0-D3(BJ)_in_dft": ["TiF2", "TiF"]}, "checks_against_measurements": ["On 24 measured vertical ionisation energies of transition metals' compounds (d⁰ and d¹⁰ halides and oxides, metallocenes and two carbonyls), ωB97M-V is off by a mean of 0.22 eV (2.3%), which passes the limit of 5% that was set beforehand, as do its trends. Its mean signed error is -0.7%, and its largest is 0.64 eV. Its differences between related molecules are 32% off, and 27 of the 30 that are clearly not zero have the right sign. The other methods' mean errors are PBE0-D3(BJ) 3.5% on 24, r²SCAN-D4 4.2% on 24, B2GP-PLYP-D3(BJ) 4.2% on 24, CCSD(T) 1.6% on 16.", "On 23 measured adiabatic ionisation energies of transition metals' compounds (small oxides, carbonyls, Cp compounds and three monofluorides), ωB97M-V is off by a mean of 0.22 eV (2.9%), which passes the limit of 5% that was set beforehand, as do its trends. It had no case like this one, so this counts as unchecked.", "On 36 measured adiabatic electron affinities of transition metals' compounds (mostly oxides and carbonyls, with only two halides), ωB97M-V is off by a mean of 0.20 eV (9.8%), which passes the limit of 12% that was set beforehand, as do its trends. It had no case like this one, so this counts as unchecked.", "On 14 measured vertical detachment energies (two thirds of them of metal halides' closed-shell anions), ωB97M-V is off by a mean of 0.13 eV (2.7%), but that is too few to judge. It gave no value for 1 more. Its mean signed error is -2.0%, and its largest is 0.22 eV. Its differences between related molecules are 17% off, and 5 of the 5 that are clearly not zero have the right sign. The other methods' mean errors are PBE0-D3(BJ) 11.1% on 14, r²SCAN-D4 15.0% on 14, B2GP-PLYP-D3(BJ) 5.4% on 14, CCSD(T) 1.2% on 14.", "On 16 measured thresholds of dissociative ionisation (of halomethanes, three hydrides and three carbonyls), ωB97M-V is off by a mean of 0.25 eV (2.1%), which passes the limit of 3% that was set beforehand, as do its trends. It had no case like this one, so this counts as unchecked.", "Vertical affinities and the other thresholds have no check of their own."], "check_of_the_search": "120 of these molecules, of up to 25 atoms, were drawn at random and calculated again from other starts, with twice the search. Of 63 main-group ones, 59 kept their ionisation energies and adiabatic affinity within 0.05 eV (about 0.5% of an ionisation energy), and in 1 a value changed by over 0.2 eV or only one search found the ion. Of 57 with a transition metal, 54 kept their ionisation energies and adiabatic affinity within 0.05 eV (about 0.5% of an ionisation energy), and in none a value changed by over 0.2 eV or only one search found the ion.", "check_in_a_second_code": "Psi4 1.11 repeated ωB97M-V's single points for 56 small molecules drawn at random, from its own first guess and with no search for the electronic state. Of 99 adiabatic ionisation energies and affinities, 88 agree within 0.02 eV (about 0.2% of an ionisation energy, or 1% of an affinity), and 9 differ by over 0.1 eV. In 8 of those Psi4's total energies are the higher, as they would be if it stopped in a higher state. The median difference is 0.3 meV. ", "doubts": ["Some of these results are doubtful; see the notes after them."], "ionisation": {"vertical_ionisation_energy": {"eV": {"ωB97M-V": 8.05, "PBE0-D3(BJ)": 8.13, "r²SCAN-D4": 8.08, "B2GP-PLYP-D3(BJ)": 8.08, "CCSD(T)": 8.08}, "agreement": "They agree on its sign, and span 0.08 eV (1% of ωB97M-V's).", "of_which_eV": {"spin–orbit": 0.0}}, "adiabatic_ionisation_energy": {"eV": {"ωB97M-V": 7.85, "PBE0-D3(BJ)": 7.89, "r²SCAN-D4": 7.87, "B2GP-PLYP-D3(BJ)": 7.89, "CCSD(T)": 7.88}, "agreement": "They agree on its sign, and span 0.04 eV (1% of ωB97M-V's).", "of_which_eV": {"zero-point": 0.02, "spin–orbit": 0.0}}, "the_ion's_relaxation_from_the_neutral's_structure_in_ωB97M-V_eV": -0.23, "the_orbital_that_is_emptied_in_ωB97M-V": {"percent_on": {"Ti 4s": 47, "Ti 3d": 45, "beyond the free atoms' filled and partly filled shells": 4}, "rms_radius_Å": 1.5, "without_that_electron_it_is_a": "doublet"}}, "attachment": {"vertical_electron_affinity": {"eV": {"ωB97M-V": 0.98, "PBE0-D3(BJ)": 0.85, "r²SCAN-D4": 0.82, "B2GP-PLYP-D3(BJ)": 0.84, "CCSD(T)": 1.06}, "agreement": "They agree on its sign, and span 0.24 eV (24% of ωB97M-V's).", "of_which_eV": {"spin–orbit": 0.0}}, "adiabatic_electron_affinity": {"eV": {"ωB97M-V": 1.07, "PBE0-D3(BJ)": 0.84, "r²SCAN-D4": 0.83, "B2GP-PLYP-D3(BJ)": 0.99, "CCSD(T)": 1.1}, "agreement": "They agree on its sign, and span 0.27 eV (25% of ωB97M-V's).", "of_which_eV": {"zero-point": 0.02, "spin–orbit": 0.0}}, "anion's_vertical_detachment_energy": {"eV": {"ωB97M-V": 1.15, "PBE0-D3(BJ)": 0.95, "r²SCAN-D4": 0.97, "B2GP-PLYP-D3(BJ)": 1.03, "CCSD(T)": 1.16}, "agreement": "They agree on its sign, and span 0.21 eV (18% of ωB97M-V's).", "of_which_eV": {"spin–orbit": 0.0}}, "the_ion's_relaxation_from_the_neutral's_structure_in_ωB97M-V_eV": -0.07, "the_extra_electron's_orbital_in_the_relaxed_anion_in_ωB97M-V": {"percent_on": {"Ti 4s": 68, "Ti 3d": 28}, "rms_radius_Å": 2.2, "without_that_electron_it_is_a": "triplet"}}, "breaking": {"a_threshold_is": "The least energy that an electron has to bring, for two parts at rest in their lowest forms. An ion can appear later than that, since no barrier or rate of breaking is calculated, and attachment happens only at the molecule's resonances, which aren't calculated either. A negative threshold means that the step gives out energy. To break a bond into neutrals or an ion pair, an electron usually has to excite the molecule first, which can take several eV more than the energy given. Only the breaks that are listed were calculated, and another, such as one within a ligand or the loss of H2 or HX, may need less.", "breaks": [{"parts": [{"species": "TiF", "name": "titanium monofluoride", "spins": {"TiF": "quartet", "TiF⁺": "triplet", "TiF⁻": "triplet"}, "in_ωB97M-V_eV": {"adiabatic ionisation energy": 6.82, "adiabatic electron affinity": 0.97}}, {"species": "F", "name": "fluorine atom", "spins": {"F": "doublet", "F⁺": "triplet", "F⁻": "singlet"}, "in_ωB97M-V_eV": {"adiabatic ionisation energy": 17.43, "adiabatic electron affinity": 3.34}}], "thresholds": [{"bond dissociation energy at 0 K": "TiF2 → TiF + F", "eV": {"ωB97M-V": 6.39, "PBE0-D3(BJ)": 6.26, "r²SCAN-D4": 6.44, "B2GP-PLYP-D3(BJ)": 6.45, "CCSD(T)": 6.58}, "agreement": "They agree on its sign, and span 0.32 eV (5% of ωB97M-V's).", "of_which_eV": {"zero-point": -0.05, "spin–orbit": 0.0}}, {"dissociative ionisation": "e⁻ + TiF2 → TiF⁺ + F + 2 e⁻", "eV": {"ωB97M-V": 13.21, "PBE0-D3(BJ)": 13.26, "r²SCAN-D4": 13.58, "B2GP-PLYP-D3(BJ)": 13.34, "CCSD(T)": 13.51}, "agreement": "They agree on its sign, and span 0.37 eV (3% of ωB97M-V's).", "of_which_eV": {"zero-point": -0.04, "spin–orbit": 0.0}, "dissociation_energy_of_TiF2⁺_into_these_in_ωB97M-V_eV": 5.37}, {"dissociative ionisation": "e⁻ + TiF2 → TiF + F⁺ + 2 e⁻", "eV": {"ωB97M-V": 23.82, "PBE0-D3(BJ)": 23.69, "r²SCAN-D4": 23.97, "B2GP-PLYP-D3(BJ)": 23.82, "CCSD(T)": 23.91}, "agreement": "They agree on its sign, and span 0.28 eV (1% of ωB97M-V's).", "of_which_eV": {"zero-point": -0.05, "spin–orbit": 0.0}, "dissociation_energy_of_TiF2⁺_into_these_in_ωB97M-V_eV": 15.97}, {"dissociative attachment": "e⁻ + TiF2 → TiF⁻ + F", "eV": {"ωB97M-V": 5.43, "PBE0-D3(BJ)": 5.45, "r²SCAN-D4": 5.72, "B2GP-PLYP-D3(BJ)": 5.54, "CCSD(T)": 5.5}, "agreement": "They agree on its sign, and span 0.29 eV (5% of ωB97M-V's).", "of_which_eV": {"zero-point": -0.06, "spin–orbit": 0.0}, "dissociation_energy_of_TiF2⁻_into_these_in_ωB97M-V_eV": 6.5}, {"dissociative attachment": "e⁻ + TiF2 → TiF + F⁻", "eV": {"ωB97M-V": 3.06, "PBE0-D3(BJ)": 3.04, "r²SCAN-D4": 3.16, "B2GP-PLYP-D3(BJ)": 3.1, "CCSD(T)": 3.24}, "agreement": "They agree on its sign, and span 0.20 eV (7% of ωB97M-V's).", "of_which_eV": {"zero-point": -0.05, "spin–orbit": 0.0}, "dissociation_energy_of_TiF2⁻_into_these_in_ωB97M-V_eV": 4.13}, {"ion pair": "e⁻ + TiF2 → TiF⁺ + F⁻ + e⁻", "eV": {"ωB97M-V": 9.88, "PBE0-D3(BJ)": 10.04, "r²SCAN-D4": 10.29, "B2GP-PLYP-D3(BJ)": 9.99, "CCSD(T)": 10.16}, "agreement": "They agree on its sign, and span 0.41 eV (4% of ωB97M-V's).", "of_which_eV": {"zero-point": -0.04, "spin–orbit": 0.0}}]}], "notes": ["In ωB97M-V the lowest dissociative ionisation here is e⁻ + TiF2 → TiF⁺ + F + 2 e⁻, at 13.21 eV. It's the lowest in the other methods too.", "In ωB97M-V the lowest dissociative attachment here is e⁻ + TiF2 → TiF + F⁻, at 3.06 eV. It's the lowest in the other methods too."]}, "structures": [{"species": "TiF2", "spin": "triplet", "⟨S²⟩_in_ωB97M-V": 2.0, "spins_relaxed": ["singlet", "triplet"], "electronic_energies_of_other_low_spins_over_this_one_eV": {"singlet": {"ωB97M-V": 0.33, "PBE0-D3(BJ)": 0.42, "r²SCAN-D4": 0.42, "B2GP-PLYP-D3(BJ)": 0.39, "note": "This is a mixture of spins (⟨S²⟩ is 1.00 in ωB97M-V), so the pure singlet's gap may differ much. It's probably about twice as large."}}, "in_ωB97X-D3(BJ)": {"parts": [{"part": "Ti", "count": 1, "Hirshfeld_charge_e": 0.61, "Hirshfeld_spin": 1.98}, {"part": "F", "count": 2, "distances_Å": {"Ti–F": 1.807}, "Hirshfeld_charge_e": -0.3, "Hirshfeld_spin": 0.01}], "angles_degrees": {"F–Ti–F": [141]}, "zero_point_energy_eV": 0.091, "harmonic_wavenumbers_cm⁻¹": "119 622 734", "atoms_Å": "Ti 0.000 0.000 0.000; F 1.753 0.327 0.297; F -1.425 0.656 -0.898"}}, {"species": "TiF2⁺", "spin": "doublet", "⟨S²⟩_in_ωB97M-V": 0.75, "starts_relaxed": {"by the learned potential": 22, "by DFT": 7}, "in_ωB97X-D3(BJ)": {"parts": [{"part": "Ti", "count": 1, "Hirshfeld_charge_e": 1.32, "Hirshfeld_spin": 1.0}, {"part": "F", "count": 2, "distances_Å": {"Ti–F": 1.721}, "Hirshfeld_charge_e": -0.16, "Hirshfeld_spin": 0.0}], "angles_degrees": {"F–Ti–F": [133]}, "zero_point_energy_eV": 0.113, "harmonic_wavenumbers_cm⁻¹": "162 798 862", "atoms_Å": "Ti 0.000 0.000 0.000; F 1.661 0.372 0.257; F -1.222 0.737 -0.962"}}, {"species": "TiF2⁻", "spin": "doublet", "⟨S²⟩_in_ωB97M-V": 0.76, "spins_relaxed": ["doublet", "quartet"], "electronic_energies_of_other_low_spins_over_this_one_eV": {"quartet": {"ωB97M-V": 0.4, "PBE0-D3(BJ)": 0.05, "r²SCAN-D4": 0.09, "B2GP-PLYP-D3(BJ)": 0.36}}, "starts_relaxed": {"by the learned potential": 36, "by DFT": 14}, "in_ωB97X-D3(BJ)": {"parts": [{"part": "Ti", "count": 1, "Hirshfeld_charge_e": -0.25, "Hirshfeld_spin": 1.01}, {"part": "F", "count": 2, "distances_Å": {"Ti–F": 1.857}, "Hirshfeld_charge_e": -0.38, "Hirshfeld_spin": -0.01}], "angles_degrees": {"F–Ti–F": [178]}, "zero_point_energy_eV": 0.073, "harmonic_wavenumbers_cm⁻¹": "49i 46i 529 650", "atoms_Å": "Ti 0.000 0.000 0.000; F 1.678 -0.229 0.762; F -1.656 0.188 -0.820"}}], "notes_on_the_results": {"doubts": ["In the reference determinant of CCSD(T), TiF2⁻ at the neutral's structure is a mixture of spins (⟨S²⟩ is 0.90, against 0.75 for a pure doublet), which makes CCSD(T) and B2GP-PLYP-D3(BJ) less sure."]}, "run_times": ["ωB97X-D3(BJ) relaxations of a neutral species, with its vibrations, and its single points in four functionals and with spin–orbit coupling, and its ions at that structure, its Hartree–Fock orbitals and its dipole in small fields, in PySCF, 3 runs (1 to 3 atoms): 14 to 374 s each on 4 vCPUs (AMD EPYC).", "CCSD(T) in a quadruple-zeta basis, in PySCF, 3 runs (3 atoms): 83 to 332 s each on 8 vCPUs (AMD EPYC, Intel Xeon).", "search over the ions' shapes, conformers and spins, with the learned potential OrbMol-v2 (3 atoms): 17 s on 4 vCPUs (AMD EPYC).", "ωB97X-D3(BJ) relaxations of a cation, with its vibrations, and its single points in four functionals and with spin–orbit coupling, in PySCF, 3 runs (1 to 3 atoms): 10 to 136 s each on 4 vCPUs (AMD EPYC).", "ωB97X-D3(BJ) relaxations of an anion, with its vibrations, and its single points in four functionals and with spin–orbit coupling, in PySCF, 3 runs (1 to 3 atoms): 13 to 360 s each on 4 vCPUs (AMD EPYC).", "CCSD(T) in a quadruple-zeta basis, in PySCF, 6 runs (1 to 2 atoms): 7 to 119 s each on 4 vCPUs (AMD EPYC, Intel Xeon)."]}